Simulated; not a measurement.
{"formula": "Ca3SiO5", "space_group": "R3m", "property": "point defect", "of": {"defect": "interstitial O"}, "method": {"name": "DD-RSH-CAM supercell at one k-point, with the atoms held where r²SCAN left them after a search in PBEsol, and corrected for its size", "program": "VASP 6.6.1, with our DFT code for the band gap and the permittivities, and pydefect 0.10.1 for the correction", "known_error": "This sort of defect wasn't checked systematically, but donors' levels deeper than 0.1 eV were 0.4 eV from measured ones on average, and anion vacancies' 0.2 eV."}, "notes": ["Charges from 0 to −2 were calculated, in a supercell of 108 atoms whose images lie 11.7 Å apart. There, at one mean-value k-point, away from Γ, VASP relaxed nine defect structures with PBEsol, and then, with r²SCAN, the best at each charge that the defect held. A relaxation stops, often at its first step in the second functional, once it is predicted to gain under 4 meV more in the first or 8 meV in the second, and that gain is counted. One that runs out of steps may have up to 50 meV left. The size correction (after Kumagai and Oba) uses a static permittivity of 8.9 to 10.8 by axis.", "Only its likeliest places were calculated, so a lower one may have been missed. Only the nearest neighbours are listed, so longer bonds may be left out.", "In our tests on nine oxides of Zn, Cd or main-group metals, DD-RSH-CAM's gap was always wider than the measured one, by 0.7 eV on average. So this gap may be too wide, and levels may lie nearer one edge or both than is given.", "The remaining notes are on the crystal's structure and ground state.", "The gap in r²SCAN is typically 20 to 30% too narrow, by our tests."], "caution": "Some of these results are doubtful; see the notes after them.", "structure": {"cell": {"a": 7.118, "c": 25.142}, "sites": [["Ca", "9b", 0.1505, 0.8495, 0], ["Ca", "9b", 0.1663, 0.8337, 0.7769], ["Ca", "9b", 0.1828, 0.8172, 0.5547], ["Si", "3a", 0, 0, 0.2239], ["Si", "3a", 0, 0, 0.4379], ["Si", "3a", 0, 0, 0.6587], ["O", "3a", 0, 0, 0.059], ["O", "3a", 0, 0, 0.1595], ["O", "3a", 0, 0, 0.3721], ["O", "3a", 0, 0, 0.5928], ["O", "3a", 0, 0, 0.8294], ["O", "3a", 0, 0, 0.945], ["O", "9b", 0.1239, 0.8761, 0.6815], ["O", "9b", 0.125, 0.875, 0.4599], ["O", "9b", 0.208, 0.792, 0.9109]], "relaxed_in": "r²SCAN", "starting_structure": "a calculated one from the Materials Project"}, "values": {"host_band_gap_eV": 6.67, "stable_charges": [0, -2], "further_charges_may_be_stable": true, "transition_levels": [{"charges": "0/-2", "above_valence_band_eV": 3.64, "below_conduction_band_eV": 3.02}]}, "ground_state": {"method": "r²SCAN", "program": "our DFT code", "energy_above_hull_meV_per_atom": 52, "magnetic_order": "none"}, "notes_on_the_results": {"notes": ["The perfect crystal gains by a distortion that a defect or a carrier set off in another calculation, so it is probably unstable at 0 K, and these numbers are for the undistorted form.", "VASP then ran DD-RSH-CAM on three of the defect's structures and on the perfect cell, with the atoms held. Those are the states that were stable in r²SCAN or might become so, and the hybrid hasn't tested any other charge. The valence-band top is the perfect cell's highest level, moved by r²SCAN's step from its k-point to the true top, and the gap of 6.7 eV is DD-RSH-CAM's by our DFT code. DD-RSH-CAM's share of exact exchange falls from 100% at short range to 33% at long range, which is the inverse of the crystal's electronic permittivity, and is half way between at 0.3 Å.", "As the Fermi level rises through the gap, the defect's charge goes from 0 to −2. (0/−2) lies 3.64 eV above the valence-band top and 3.02 eV below the conduction-band bottom. It takes more than one electron at once (negative U), and there the charge −1 lies 0.44 eV higher. No positive state was found to be stable in the gap.", "Counting from the valence-band top, the study from r²SCAN's energies, in HSE06's gap of 4.8 eV, has (0/−2) at 2.08 eV. That puts (0/−2) 2.74 eV below HSE06's conduction-band bottom.", "At a charge of −2, it has 1 Si at 1.77 Å and 3 Ca at 2.21 to 2.37 Å, and 2 O atoms have moved 0.8 to 1.0 Å away from it. At a charge of 0, it has 1 O at 1.49 Å.", "At a charge of 0, DD-RSH-CAM leaves a force of 1.3 eV/Å, net of any in the perfect cell, on an atom, so that state might gain up to some tenths of an eV by relaxing.", "No run was made at a positive charge, since the search stops where PBEsol shows no level of the defect's own for more holes, so such a state isn't ruled out.", "The remaining notes are on the crystal's structure and ground state.", "Another structure of this formula, one from the Materials Project in space group P-1, lies 36 meV per atom below the crystal."]}, "run_times": {"this_property": ["Our DFT code, r²SCAN DFPT permittivity and Born charges with their ground state (27 atoms, 25 k-points, further k-points of its own for the field's response): 17 s on 16 vCPUs (AMD EPYC).", "Our DFT code, RPA@r²SCAN dielectric matrix at one q-point with its ground state (27 atoms, 4 k-points, 1,534 empty bands, 150 eV screening cutoff): 45 s on 16 vCPUs (AMD EPYC).", "Our DFT code, DD-RSH-CAM single point (27 atoms, 16 k-points): 46 s on 16 vCPUs (AMD EPYC).", "Our DFT code, r²SCAN single point (27 atoms, 25 k-points): 12 s on 4 vCPUs (AMD EPYC).", "Our DFT code, HSE06 single point (27 atoms, 16 k-points): 40 s on 16 vCPUs (AMD EPYC).", "Our DFT code, r²SCAN single point with band energies (27 atoms, 4×4×4 k-mesh, bands at 4 k-points): 22 s on 4 vCPUs (AMD EPYC).", "Our DFT code, r²SCAN DFPT Γ-point phonons, permittivity and Born charges with their ground state (27 atoms, 25 k-points, further k-points of its own for the field's response): 68 s on 16 vCPUs (AMD EPYC).", "pydefect, finite-size charge corrections, 8 runs: 2 to 4 s each on 4 vCPUs, summing to 20 s.", "Its runs, timed or not, include those on the perfect crystal, and the semilocal search for the defect's structures."]}}